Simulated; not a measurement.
{"formula": "Rb3Ac3NpS8", "space_group": "R-3m", "property": "Mössbauer parameters", "of": {"nucleus": "237Np"}, "method": {"name": "r²SCAN+rVV10", "program": "dft", "known_error": "In our tests its isomer shifts missed 6 measured ones by 6 mm/s on average, of a range of 92."}, "notes": ["The parameters are for atoms at rest. They are calculated with harder PAW data than usual. Velocities are for the γ ray of 59.54 keV. The coupling is eQVzz, for the ground level's tabulated quadrupole moment Q of +3886 mb (Stone, IAEA, INDC(NDS)-0833, 2021).", "The isomer shift is against NpAl₂, from the density at the nucleus by a straight line that is fitted to the measured shifts of 6 sites. So few sites, of which only one is in a metal, make the known error itself unsure. The one of Np(VI) was missed by 16 mm/s when it was left out of the fit. We haven't compared this nucleus's calculated couplings with measured ones.", "Spin–orbit coupling is left out, which can move the gradients at and beside Np. In our tests it moved some heavy elements' by next to nothing, and Bi's in Bi₂Se₃ by over half.", "The gradients are those of the magnetic state, whose order, uneven filling of the orbitals or slight distortion can give a site a gradient or an asymmetry that the structure's symmetry forbids.", "The remaining notes are on the crystal's structure and ground state.", "A partly filled 5f shell has several states in r²SCAN, and a calculation can end in one that is up to 0.1 eV per atom above the lowest, with another gap and another ranking of the magnetic orders.", "The ground state's moments on neptunium are the spins alone, without the orbital moments that spin–orbit coupling brings. The real moments on neptunium, and their order, may be quite different, or they may vanish.", "r²SCAN puts the filled 5f levels of neptunium too high and the empty ones too low, so the real gap may be much wider than r²SCAN's.", "With spin–orbit coupling a gap in r²SCAN+rVV10 is usually too narrow, so it needn't be nearer the real one than the gap without.", "r²SCAN+rVV10 can choose the wrong magnetic order, or give one to a crystal that really has none."], "caution": "The crystal's structure or ground state is in some doubt; see the notes after the results.", "structure": {"cell": {"a": 8.684, "c": 23.098}, "sites": [["Rb", "9d", 0.5, 0, 0.5], ["Ac", "9e", 0.5, 0, 0], ["Np", "3a", 0, 0, 0], ["S", "6c", 0, 0, 0.2642], ["S", "18h", 0.1531, 0.8469, 0.0642]], "relaxed_in": "r²SCAN+rVV10", "starting_structure": "a calculated one from the Alexandria database"}, "values": {"sites": {"Np": {"isomer_shift_mm_per_s": -2, "quadrupole_coupling_mm_per_s": null}}}, "ground_state": {"method": "r²SCAN+rVV10", "program": "dft", "energy_above_hull_meV_per_atom": 44, "magnetic_order": "ferromagnetic", "kind_of_order_is_decided_in_this_method": false}, "notes_on_the_results": {"notes": ["At Np the calculation gives a quadrupole coupling eQVzz of +28.18 mm/s, from Vzz = +14.4 along c and η = 0, with Vzz in 10²¹ V/m².", "No quadrupole coupling is given as a value, since the f shell may be partly filled, and this calculation can't be relied on for which of its orbitals are filled.", "No hyperfine field is given, since at Np it usually comes mostly from the 5f electrons' orbital moment, which needs spin–orbit coupling.", "The remaining notes are on the crystal's structure and ground state.", "The magnetic order is undecided, since the lowest states are too close to rank with confidence."]}, "run_times": {"this_property": ["r²SCAN+rVV10 single point with electric field gradients (15 atoms, 98 k-points, spin-polarised, 800 eV cutoff): 3.1 min on 16 vCPUs (Intel Xeon)."]}}